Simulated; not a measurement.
{"material": "amorphous Mg₀.₉Hf₀.₁O₁.₁ on monolayer WSe₂", "family": "amorphous insulators on monolayer channels", "design": {"channel": "WSe2", "host": "Mg", "guest": "Hf", "share": 0.1, "nitrogen": 0}, "what": "one periodic stack of amorphous Mg₀.₉Hf₀.₁O₁.₁ and monolayer WSe₂, with two interfaces", "formula": "Hf7Mg64W12H8O82Se24", "method": "A stack is periodic, with one perfect trigonal prismatic sheet of 12 formula units between the two faces of a film of the insulator. The film was melted and quenched alone by the learned potential PET-MAD, with every mass set to 25 u, and four hydrogens on each face, which extra anions balance (two H₂O in an oxide). Restraints kept it within 21 Å, the anions apart, and each hydrogen on an anion near its face. That potential, with D3's dispersion, laid the sheet on the film and set the stack's height. Then r²SCAN+rVV10 relaxed its atoms for up to about eight steps at Γ, and r²SCAN at one other k-point lined up the sheet and the film's middle by the potentials at their atoms. The insulator's edges are medians over 6 cells of the glass alone, which PET-MAD quenched and r²SCAN relaxed. They are from PBE0 with 1/ε∞ of exact exchange, in one snapshot of PET-MAD's zero-point and 300 K vibrations. The sheet is cut from the 2H crystal, as r²SCAN+rVV10 relaxes that. Its edges are the free sheet's in HSE06, each moved as spin–orbit coupling moves r²SCAN's. The code is our DFT code, but for the crystal, the spin–orbit shifts and the glass's ε∞, which are VASP's.", "check_against_measurements": {"summary": "This method failed its check, against 20 barriers for holes by photoemission on MoS₂ and WS₂ of one or more layers. A change of insulator was 1.31 eV off (root mean square), where 0.5 was allowed and predicting no change gives 1.28. The values were 1.0 eV off, and the worst, one each of TiO₂ and ZnO, 2.5 eV. Three changes of channel on silica were 0.95 eV off, against 0.57. Six conduction edges by internal photoemission were from 0.4 eV too low to 1.4 eV too high. These figures are from before hydrogen was tethered to the anions in the melt. The channel's gap, which the barrier for electrons subtracts, is unchecked, as are the density, the permittivity and the bonds.", "properties": {}}, "caveats": ["The barriers rest on the dipoles of the film's faces, which the potential and the assumed amount of hydrogen set, and the standard errors leave that out. The potential feels no long-range field, and nothing keeps a film unpolarised. So a stack's barriers are for the film's middle, between faces whose own can differ by 2 eV. An insulator that is grown on a sheet may meet it quite differently, and its screening of the sheet's gap isn't included.", "A stack has a gap if r²SCAN gives it over 0.3 eV at its one k-point. The others are averaged in, and the mean is unsound if they are the majority.", "By our own rule, a cell is partly crystallised if its cations' strongest Bragg peak is over half a perfect crystal's. Glassy ones have 0.15 to 0.4 of it, and some lie between.", "The hybrid's gaps of these glasses can miss those of real films by about 2 eV either way. Silica's is 9.9 eV against a measured 8.9 (Afanas'ev and Stesmans, 2000).", "The quick quench leaves defects in some films, such as molecules of water, or silicon with under four anions."], "this_stack": {"electron_barrier_ev": 2.374, "hole_barrier_ev": 1.716, "r2scan_gap_at_one_k_point_ev": 1.729}, "mean_of_all_stacks": {"electron_barrier_ev": 2.416, "hole_barrier_ev": 1.674, "percent_with_a_gap": 100.0}, "partly_crystallised": false, "strongest_bragg_peak_of_the_cations": 0.217, "closest_pair_across_without_hydrogen": {"atoms": "Se–O", "angstrom": 3.0}, "hydrogens_on_no_anion": 0, "oxygens_with_two_or_more_hydrogens": 0, "quench_ps": 15.3, "structure_from_learned_potential": {"lattice_angstrom": [[11.424, 0.0, 0.0], [-5.712, 9.894, 0.0], [0.0, 0.0, 25.587]], "sites_fractional": [["W", 0.1514, 0.6465, 0.0654], ["Se", 0.8175, 0.3123, 0.0], ["Se", 0.8183, 0.314, 0.1305], ["W", 0.3175, 0.9793, 0.066], ["Se", 0.9821, 0.6453, 0.0014], ["Se", 0.9811, 0.6468, 0.128], ["W", 0.1513, 0.1459, 0.0653], ["Se", 0.8177, 0.8137, 0.0006], ["Se", 0.8181, 0.8136, 0.1309], ["W", 0.318, 0.479, 0.0659], ["Se", 0.9845, 0.146, 0.0002], ["Se", 0.9849, 0.1466, 0.1301], ["W", 0.4844, 0.8139, 0.0663], ["Se", 0.1517, 0.4794, 0.0006], ["Se", 0.1502, 0.4783, 0.1297], ["W", 0.4852, 0.3133, 0.0658], ["Se", 0.1527, 0.9804, 0.0001], ["Se", 0.1509, 0.98, 0.1307], ["W", 0.6519, 0.6464, 0.0659], ["Se", 0.3186, 0.313, 0.0008], ["Se", 0.318, 0.3125, 0.1306], ["W", 0.818, 0.9801, 0.0657], ["Se", 0.4846, 0.647, 0.002], ["Se", 0.4845, 0.6461, 0.1308], ["W", 0.6523, 0.1467, 0.0661], ["Se", 0.3185, 0.8134, 0.0008], ["Se", 0.3163, 0.8122, 0.1309], ["W", 0.8142, 0.4772, 0.0652], ["Se", 0.4859, 0.1456, 0.0019], ["Se", 0.4849, 0.1465, 0.1309], ["W", 0.9846, 0.8159, 0.0651], ["Se", 0.6497, 0.4795, 0.0002], ["Se", 0.6506, 0.4796, 0.1311], ["W", 0.9837, 0.3121, 0.0651], ["Se", 0.6511, 0.9798, 0.0011], ["Se", 0.6517, 0.9803, 0.1312], ["O", 0.473, 0.7281, 0.7898], ["O", 0.7199, 0.5944, 0.273], ["O", 0.0843, 0.865, 0.5449], ["Mg", 0.4614, 0.0714, 0.3273], ["O", 0.6359, 0.2367, 0.3083], ["Mg", 0.1086, 0.4498, 0.253], ["O", 0.4315, 0.6867, 0.5095], ["Hf", 0.6846, 0.4102, 0.809], ["O", 0.7217, 0.6293, 0.4569], ["Mg", 0.0411, 0.5632, 0.7752], ["Mg", 0.6757, 0.355, 0.5018], ["O", 0.3504, 0.9364, 0.838], ["Mg", 0.4237, 0.8204, 0.4575], ["Mg", 0.5209, 0.2812, 0.5958], ["O", 0.0464, 0.0912, 0.3772], ["O", 0.8798, 0.516, 0.498], ["Mg", 0.883, 0.5878, 0.4256], ["Mg", 0.3862, 0.2768, 0.4974], ["O", 0.2066, 0.5676, 0.3123], ["O", 0.7414, 0.0084, 0.5943], ["Mg", 0.3175, 0.7505, 0.8103], ["O", 0.4512, 0.3983, 0.3464], ["Mg", 0.1688, 0.0704, 0.5689], ["O", 0.9518, 0.3092, 0.6517], ["O", 0.4272, 0.4523, 0.4644], ["Mg", 0.0325, 0.0921, 0.4664], ["Mg", 0.5161, 0.1157, 0.8456], ["O", 0.9765, 0.08, 0.7381], ["Mg", 0.5627, 0.5996, 0.5079], ["O", 0.4216, 0.1948, 0.8875], ["O", 0.4125, 0.991, 0.7071], ["O", 0.3644, 0.5011, 0.8817], ["Mg", 0.5638, 0.4404, 0.7034], ["Mg", 0.9969, 0.801, 0.612], ["O", 0.8813, 0.9102, 0.4862], ["Mg", 0.2977, 0.2935, 0.7535], ["O", 0.8897, 0.5673, 0.8184], ["Mg", 0.6833, 0.5928, 0.598], ["Mg", 0.8487, 0.3719, 0.7019], ["O", 0.1088, 0.6118, 0.2282], ["O", 0.2222, 0.0828, 0.7407], ["Mg", 0.8753, 0.9731, 0.5574], ["O", 0.3009, 0.0572, 0.365], ["O", 0.9343, 0.2748, 0.2503], ["O", 0.8894, 0.0699, 0.8428], ["O", 0.2183, 0.3783, 0.3878], ["O", 0.2886, 0.6767, 0.6894], ["Mg", 0.4479, 0.854, 0.6698], ["Mg", 0.1717, 0.925, 0.4761], ["O", 0.9127, 0.3155, 0.7635], ["O", 0.5213, 0.274, 0.4512], ["O", 0.6531, 0.7801, 0.89], ["Mg", 0.8759, 0.6562, 0.3182], ["O", 0.9835, 0.4758, 0.4042], ["O", 0.9578, 0.7924, 0.7156], ["O", 0.2636, 0.4109, 0.2621], ["O", 0.3299, 0.6724, 0.4057], ["Mg", 0.8609, 0.9945, 0.3433], ["Mg", 0.9523, 0.5313, 0.5693], ["Mg", 0.5662, 0.4518, 0.4152], ["O", 0.5285, 0.2295, 0.783], ["O", 0.6391, 0.2201, 0.5627], ["O", 0.4342, 0.8901, 0.5914], ["Mg", 0.9045, 0.7534, 0.5006], ["O", 0.2217, 0.1205, 0.4624], ["O", 0.2353, 0.4404, 0.601], ["Mg", 0.5852, 0.1311, 0.7341], ["Mg", 0.9006, 0.7455, 0.7881], ["Mg", 0.1505, 0.6238, 0.3763], ["O", 0.0516, 0.138, 0.5439], ["Mg", 0.9398, 0.4936, 0.8813], ["O", 0.0084, 0.8962, 0.8376], ["O", 0.715, 0.9524, 0.2907], ["Mg", 0.4793, 0.0421, 0.5382], ["O", 0.1739, 0.8872, 0.6472], ["O", 0.0796, 0.7354, 0.3328], ["O", 0.458, 0.4915, 0.7481], ["Mg", 0.7742, 0.3265, 0.3705], ["Mg", 0.6188, 0.4185, 0.3077], ["Mg", 0.0598, 0.0855, 0.8109], ["O", 0.1452, 0.4517, 0.4975], ["Hf", 0.3488, 0.511, 0.3329], ["O", 0.1622, 0.7758, 0.7759], ["O", 0.4057, 0.8925, 0.2898], ["Mg", 0.7592, 0.1494, 0.2878], ["O", 0.3441, 0.9335, 0.4804], ["O", 0.438, 0.2952, 0.6607], ["O", 0.6008, 0.9782, 0.4939], ["O", 0.1427, 0.6312, 0.5868], ["Mg", 0.3196, 0.5608, 0.7424], ["O", 0.9948, 0.3594, 0.8722], ["Hf", 0.7171, 0.0743, 0.4325], ["O", 0.7545, 0.491, 0.3684], ["Mg", 0.601, 0.6834, 0.7318], ["Mg", 0.8272, 0.8805, 0.8567], ["O", 0.1078, 0.6753, 0.8892], ["Mg", 0.0248, 0.2555, 0.3819], ["O", 0.0154, 0.7884, 0.4347], ["O", 0.5803, 0.4401, 0.5509], ["Mg", 0.0804, 0.9008, 0.3665], ["Mg", 0.5689, 0.8492, 0.5525], ["Mg", 0.2386, 0.8295, 0.5833], ["O", 0.7107, 0.9117, 0.3985], ["Mg", 0.3228, 0.0861, 0.668], ["Mg", 0.1456, 0.8389, 0.8497], ["O", 0.1748, 0.13, 0.6416], ["O", 0.5183, 0.6828, 0.3233], ["O", 0.7492, 0.2678, 0.4476], ["Mg", 0.1428, 0.5139, 0.6512], ["Mg", 0.3041, 0.9798, 0.7684], ["Mg", 0.3022, 0.5151, 0.4501], ["O", 0.2057, 0.3699, 0.7093], ["Mg", 0.5551, 0.8644, 0.3436], ["O", 0.7302, 0.4527, 0.7304], ["O", 0.1971, 0.5521, 0.7987], ["O", 0.3638, 0.1365, 0.5601], ["O", 0.6135, 0.8495, 0.6979], ["Mg", 0.5481, 0.6356, 0.8373], ["O", 0.0009, 0.5602, 0.6978], ["O", 0.866, 0.8191, 0.344], ["Mg", 0.6419, 0.9003, 0.7755], ["O", 0.5373, 0.014, 0.3896], ["Mg", 0.8475, 0.612, 0.6862], ["Mg", 0.0121, 0.2564, 0.7152], ["O", 0.7326, 0.301, 0.8595], ["O", 0.8374, 0.1864, 0.3582], ["Mg", 0.7219, 0.8383, 0.6411], ["Hf", 0.0445, 0.9899, 0.6934], ["O", 0.8632, 0.6126, 0.6075], ["Hf", 0.9499, 0.3804, 0.4736], ["O", 0.9145, 0.335, 0.5541], ["O", 0.9169, 0.9131, 0.6276], ["Hf", 0.7749, 0.1942, 0.6067], ["Mg", 0.159, 0.7502, 0.6992], ["Mg", 0.4195, 0.0845, 0.428], ["Mg", 0.27, 0.5861, 0.5523], ["O", 0.6659, 0.7431, 0.5691], ["Mg", 0.258, 0.2079, 0.3859], ["O", 0.9333, 0.1964, 0.4536], ["O", 0.6895, 0.2137, 0.6714], ["Mg", 0.2102, 0.734, 0.2834], ["Mg", 0.6961, 0.747, 0.2915], ["Mg", 0.0818, 0.3141, 0.5595], ["Mg", 0.1784, 0.4149, 0.8473], ["Hf", 0.8427, 0.2129, 0.8294], ["O", 0.2192, 0.2687, 0.8241], ["Mg", 0.279, 0.3301, 0.6453], ["O", 0.5808, 0.4771, 0.8445], ["O", 0.7315, 0.765, 0.7925], ["O", 0.672, 0.6261, 0.6721], ["Mg", 0.7935, 0.8058, 0.4208], ["O", 0.6505, 0.0698, 0.7974], ["Mg", 0.3927, 0.3414, 0.8658], ["H", 0.9361, 0.2305, 0.2184], ["H", 0.0547, 0.6206, 0.2016], ["H", 0.2879, 0.351, 0.2454], ["H", 0.4545, 0.8989, 0.2582], ["H", 0.1658, 0.6901, 0.9187], ["H", 0.382, 0.5409, 0.9161], ["H", 0.6227, 0.8014, 0.9215], ["H", 0.3697, 0.1384, 0.9161]]}, "structure_after_r2scan": {"lattice_angstrom": [[11.424, 0.0, 0.0], [-5.712, 9.894, 0.0], [0.0, 0.0, 25.587]], "sites_fractional": [["W", 0.1145, 0.5923, 0.0672], ["Se", 0.7802, 0.2578, 0.0019], ["Se", 0.781, 0.259, 0.1332], ["W", 0.2813, 0.9262, 0.0676], ["Se", 0.9444, 0.5897, 0.0025], ["Se", 0.944, 0.5912, 0.1305], ["W", 0.1147, 0.0925, 0.0674], ["Se", 0.7811, 0.7589, 0.0024], ["Se", 0.7821, 0.7594, 0.1337], ["W", 0.281, 0.4259, 0.0681], ["Se", 0.9472, 0.0919, 0.0022], ["Se", 0.9483, 0.093, 0.1327], ["W", 0.4489, 0.7603, 0.0685], ["Se", 0.1153, 0.4259, 0.002], ["Se", 0.1142, 0.4264, 0.1325], ["W", 0.4479, 0.2595, 0.0676], ["Se", 0.115, 0.9263, 0.0018], ["Se", 0.1143, 0.9257, 0.1328], ["W", 0.6162, 0.5922, 0.0683], ["Se", 0.2813, 0.2601, 0.0024], ["Se", 0.2808, 0.2588, 0.133], ["W", 0.7811, 0.9251, 0.068], ["Se", 0.4497, 0.5938, 0.0041], ["Se", 0.4488, 0.5927, 0.1336], ["W", 0.6146, 0.0925, 0.0681], ["Se", 0.2831, 0.7599, 0.0029], ["Se", 0.281, 0.7595, 0.1326], ["W", 0.7768, 0.4225, 0.0673], ["Se", 0.4485, 0.0925, 0.0027], ["Se", 0.4474, 0.0926, 0.1333], ["W", 0.9472, 0.7604, 0.0671], ["Se", 0.6128, 0.4254, 0.0017], ["Se", 0.6135, 0.4247, 0.1338], ["W", 0.9477, 0.2595, 0.0674], ["Se", 0.6147, 0.9264, 0.0031], ["Se", 0.6152, 0.9264, 0.1338], ["O", 0.4838, 0.7428, 0.79], ["O", 0.732, 0.6071, 0.2699], ["O", 0.0933, 0.8771, 0.5441], ["Mg", 0.4709, 0.0844, 0.3244], ["O", 0.6463, 0.2515, 0.3059], ["Mg", 0.119, 0.4593, 0.2542], ["O", 0.4384, 0.6983, 0.5087], ["Hf", 0.6908, 0.4219, 0.8086], ["O", 0.7316, 0.6426, 0.4551], ["Mg", 0.0503, 0.5746, 0.775], ["Mg", 0.6839, 0.3666, 0.5011], ["O", 0.3564, 0.9515, 0.841], ["Mg", 0.4316, 0.8303, 0.4562], ["Mg", 0.5262, 0.2927, 0.5944], ["O", 0.0562, 0.1041, 0.3738], ["O", 0.8889, 0.5294, 0.4973], ["Mg", 0.8925, 0.6004, 0.4248], ["Mg", 0.3931, 0.2873, 0.4955], ["O", 0.2177, 0.584, 0.3113], ["O", 0.7496, 0.0213, 0.5935], ["Mg", 0.3289, 0.7664, 0.8083], ["O", 0.4623, 0.4157, 0.3454], ["Mg", 0.1769, 0.0828, 0.5694], ["O", 0.9608, 0.3217, 0.6512], ["O", 0.4362, 0.4645, 0.4634], ["Mg", 0.0426, 0.1063, 0.4658], ["Mg", 0.5267, 0.1313, 0.8467], ["O", 0.9807, 0.0894, 0.7379], ["Mg", 0.5718, 0.6116, 0.507], ["O", 0.4343, 0.2094, 0.8925], ["O", 0.4184, 0.0014, 0.7084], ["O", 0.3707, 0.5091, 0.8818], ["Mg", 0.5711, 0.4523, 0.7027], ["Mg", 0.0045, 0.8125, 0.6111], ["O", 0.8918, 0.9235, 0.4849], ["Mg", 0.3059, 0.3044, 0.7545], ["O", 0.8965, 0.5783, 0.8176], ["Mg", 0.6918, 0.6045, 0.5974], ["Mg", 0.8578, 0.3837, 0.7016], ["O", 0.1121, 0.6165, 0.2265], ["O", 0.2276, 0.0937, 0.7413], ["Mg", 0.8843, 0.987, 0.5561], ["O", 0.3115, 0.0718, 0.3621], ["O", 0.9476, 0.2837, 0.2498], ["O", 0.8941, 0.0798, 0.8431], ["O", 0.2267, 0.3914, 0.3872], ["O", 0.2962, 0.6892, 0.6908], ["Mg", 0.4552, 0.8659, 0.6697], ["Mg", 0.1814, 0.9388, 0.475], ["O", 0.9233, 0.3284, 0.764], ["O", 0.5305, 0.2868, 0.4497], ["O", 0.661, 0.7841, 0.893], ["Mg", 0.8856, 0.6694, 0.3173], ["O", 0.9932, 0.491, 0.4039], ["O", 0.9674, 0.8041, 0.7156], ["O", 0.2776, 0.429, 0.2623], ["O", 0.3411, 0.681, 0.4036], ["Mg", 0.8711, 0.0086, 0.341], ["Mg", 0.9602, 0.5435, 0.5688], ["Mg", 0.576, 0.4659, 0.4143], ["O", 0.5322, 0.2408, 0.7837], ["O", 0.6459, 0.2308, 0.5623], ["O", 0.4417, 0.9022, 0.5907], ["Mg", 0.9142, 0.7664, 0.4991], ["O", 0.2302, 0.1328, 0.4595], ["O", 0.2436, 0.4536, 0.6018], ["Mg", 0.591, 0.1451, 0.7338], ["Mg", 0.9086, 0.757, 0.788], ["Mg", 0.16, 0.6381, 0.3754], ["O", 0.0622, 0.1519, 0.5433], ["Mg", 0.9422, 0.5024, 0.88], ["O", 0.0147, 0.9067, 0.8387], ["O", 0.7266, 0.9687, 0.2879], ["Mg", 0.4871, 0.0539, 0.5365], ["O", 0.1818, 0.9009, 0.6469], ["O", 0.089, 0.7497, 0.3302], ["O", 0.4679, 0.5033, 0.7497], ["Mg", 0.7837, 0.3404, 0.3698], ["Mg", 0.6282, 0.4322, 0.3066], ["Mg", 0.0658, 0.0954, 0.8106], ["O", 0.1533, 0.4641, 0.4978], ["Hf", 0.3603, 0.5301, 0.3344], ["O", 0.1717, 0.7882, 0.777], ["O", 0.4129, 0.9064, 0.2856], ["Mg", 0.7689, 0.1649, 0.287], ["O", 0.3538, 0.9465, 0.4779], ["O", 0.4454, 0.3062, 0.6604], ["O", 0.6093, 0.9895, 0.4921], ["O", 0.1504, 0.644, 0.5869], ["Mg", 0.3267, 0.5713, 0.7432], ["O", 0.0005, 0.3698, 0.8733], ["Hf", 0.7269, 0.0882, 0.4313], ["O", 0.7647, 0.5049, 0.3667], ["Mg", 0.6096, 0.6957, 0.7316], ["Mg", 0.8324, 0.8901, 0.8564], ["O", 0.0989, 0.6854, 0.8941], ["Mg", 0.0339, 0.2675, 0.3808], ["O", 0.0262, 0.8015, 0.433], ["O", 0.5896, 0.4527, 0.5501], ["Mg", 0.0916, 0.9164, 0.3648], ["Mg", 0.5769, 0.8615, 0.5514], ["Mg", 0.2461, 0.842, 0.583], ["O", 0.7232, 0.9275, 0.3965], ["Mg", 0.3303, 0.098, 0.669], ["Mg", 0.1488, 0.8452, 0.8502], ["O", 0.182, 0.1423, 0.642], ["O", 0.5308, 0.6996, 0.3222], ["O", 0.7583, 0.2806, 0.4468], ["Mg", 0.1497, 0.5281, 0.6514], ["Mg", 0.3122, 0.9951, 0.7702], ["Mg", 0.3095, 0.5254, 0.4504], ["O", 0.2139, 0.3811, 0.7109], ["Mg", 0.5696, 0.8815, 0.3419], ["O", 0.7369, 0.4628, 0.7303], ["O", 0.2065, 0.5661, 0.8008], ["O", 0.3706, 0.1489, 0.558], ["O", 0.6222, 0.862, 0.6973], ["Mg", 0.5558, 0.646, 0.8368], ["O", 0.0092, 0.5725, 0.6981], ["O", 0.874, 0.8312, 0.3419], ["Mg", 0.6517, 0.9151, 0.7739], ["O", 0.5489, 0.0292, 0.3867], ["Mg", 0.8553, 0.6238, 0.6862], ["Mg", 0.0199, 0.2672, 0.7145], ["O", 0.7399, 0.3135, 0.8593], ["O", 0.8467, 0.201, 0.3571], ["Mg", 0.729, 0.8499, 0.64], ["Hf", 0.051, 0.0011, 0.6929], ["O", 0.8715, 0.624, 0.6077], ["Hf", 0.9589, 0.3929, 0.4731], ["O", 0.9208, 0.3467, 0.5535], ["O", 0.9252, 0.9251, 0.6269], ["Hf", 0.782, 0.2063, 0.6062], ["Mg", 0.1666, 0.7644, 0.6997], ["Mg", 0.4294, 0.0978, 0.4255], ["Mg", 0.278, 0.5987, 0.5524], ["O", 0.6741, 0.7545, 0.5681], ["Mg", 0.267, 0.2211, 0.3838], ["O", 0.9428, 0.2089, 0.4525], ["O", 0.6977, 0.2254, 0.6715], ["Mg", 0.2184, 0.7465, 0.2809], ["Mg", 0.7065, 0.7583, 0.2908], ["Mg", 0.089, 0.3266, 0.5602], ["Mg", 0.1847, 0.4246, 0.848], ["Hf", 0.85, 0.2243, 0.8291], ["O", 0.2266, 0.2775, 0.8252], ["Mg", 0.285, 0.3415, 0.646], ["O", 0.5902, 0.4886, 0.8463], ["O", 0.7395, 0.7757, 0.7926], ["O", 0.6797, 0.6377, 0.6718], ["Mg", 0.8043, 0.8201, 0.4191], ["O", 0.6582, 0.0838, 0.7974], ["Mg", 0.4017, 0.3515, 0.8659], ["H", 0.9616, 0.2232, 0.2278], ["H", 0.0359, 0.6134, 0.2095], ["H", 0.3028, 0.3674, 0.2476], ["H", 0.4663, 0.9103, 0.2557], ["H", 0.1652, 0.6952, 0.9195], ["H", 0.393, 0.5545, 0.915], ["H", 0.6263, 0.8226, 0.9175], ["H", 0.3555, 0.1272, 0.9035]]}, "definitions": "The barrier for holes is the channel's valence edge less the insulator's, and that for electrons is the insulator's conduction edge less the channel's. By our own rule, the glass's valence edge passes over one filled level for every 20 anions, which in oxides usually puts it 0.2 to 0.7 eV under the highest, and with nitrogen can put it further. Its conduction edge passes over up to as many empty levels that are spread over fewer than ten atoms.", "run_times": ["r²SCAN and HSE06 on the channel in our DFT code, 2 runs (3 to 12 atoms): 24 to 45 s each on 16 vCPUs (AMD EPYC, Intel Xeon).", "melt, quench and vibrations of the glass with PET-MAD, 6 runs (126 atoms): 3,063 to 3,180 s each on 4 vCPUs (AMD EPYC).", "r²SCAN relaxation of the glass in our DFT code, 6 runs (126 atoms): 109 to 370 s each on 16 vCPUs (AMD EPYC, Intel Xeon).", "levels of the glass in our DFT code, once with HSE06 and twice with dielectric-dependent PBE0, 6 runs (126 atoms): 371 to 721 s each on 16 vCPUs (AMD EPYC).", "melt and quench of the film with PET-MAD, 16 runs (161 atoms): 1,849 to 4,138 s each on 4 vCPUs (AMD EPYC, Intel Xeon).", "relaxation of the sheet on the film with PET-MAD and D3, 16 runs (197 atoms): 452 to 980 s each on 4 vCPUs (AMD EPYC).", "r²SCAN+rVV10 relaxation of the stack in our DFT code, 16 runs (197 atoms): 108 to 332 s each on 16 vCPUs (AMD EPYC, Intel Xeon)."]}